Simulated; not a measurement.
{"formula": "SrInSnH", "space_group": "P3m1", "property": "orbital make-up of the electronic states", "method": {"name": "r²SCAN+rVV10, with Löwdin's projections of the states", "program": "our DFT code", "known_error": "In our tests on 61 crystals, our DFT code and VASP agreed within 0.05 eV on a centre and 1 point on a share nine times in ten, but another choice of orbitals often changes a share by 10 to 60% of itself, and typically moves a centre by 0.1 eV, or by 0.3 for an early metal's d and 0.7 for a metal's p."}, "notes": ["Our DFT code projects the states on free atoms' orbitals, made orthogonal by Löwdin's method, and our own script averages over energy, so counts and shares are approximate.", "A shell's centre is the mean energy of the middle 80% of its filled states, over all its element's atoms, and its marks are the means around their 10% and 90% points. Its count includes its share of the bonds, so a formally empty shell has one too.", "Energies are from the valence-band top, and states are counted down to −12 eV, or −17 for In 5s, In 5p, Sn 5s and Sn 5p. A shell may have gaps between its marks, so its centre is a mean and needn't be a level. Weight in a distant band can pull a mark far out, and the centre too.", "The shares of the highest filled and the lowest empty state are means over any states that are degenerate with them. Those within 0.3 eV can differ, since a flatter band nearby can outweigh that state.", "The rest of the states lies in shells that aren't named, such as most elements' outer s, or in no orbital, as between the atoms. Most metals' empty p shells aren't projected on, so their neighbours' counts and shares take in part of that weight.", "The empty d shell of Sr is projected on for the shares, and not for the counts.", "The d shell of Sr is wide enough to take in part of the neighbours' states, so its weight in the filled states can be too high.", "These states are calculated without spin–orbit coupling, which would split In 5p and Sn 5p.", "The remaining notes are on the crystal's structure and ground state.", "With spin–orbit coupling a gap in r²SCAN+rVV10 is usually too narrow, so it needn't be nearer the real one than the gap without."], "caution": "The crystal's structure or ground state is in some doubt; see the notes after the results.", "structure": {"cell": {"a": 4.653, "c": 5.185}, "sites": [["Sr", "1a", 0, 0, 0], ["In", "1b", "1/3", "2/3", 0.4262], ["Sn", "1c", "2/3", "1/3", 0.5816], ["H", "1b", "1/3", "2/3", 0.0571]], "relaxed_in": "r²SCAN+rVV10", "starting_structure": "a calculated one, made by putting other elements into a structure from the Materials Project or the Crystallography Open Database and relaxing it with the learned potential PET-OMat"}, "values": {"filled_shells": {"In 5s": {"electrons_per_atom": 1.1, "centre_eV": -6.7, "lower_mark_eV": -9.1, "upper_mark_eV": -2.7}, "In 5p": {"electrons_per_atom": 2.3, "centre_eV": -3.54, "lower_mark_eV": -7.6, "upper_mark_eV": -1.2}, "Sn 5s": {"electrons_per_atom": 1.4, "centre_eV": -7.47, "lower_mark_eV": -9.2, "upper_mark_eV": -3.8}, "Sn 5p": {"electrons_per_atom": 3.4, "centre_eV": -2.09, "lower_mark_eV": -5.5, "upper_mark_eV": -0.9}, "H 1s": {"electrons_per_atom": 1.3, "centre_eV": -4.56, "lower_mark_eV": -7.1, "upper_mark_eV": -1.4}}, "shares_within_0.3_eV_of_the_valence_band_top_percent": {"Sn 5p": 59, "In 5p": 28, "Sr 4d": 7, "H 1s": 3, "the rest": 2}, "shares_within_0.3_eV_of_the_conduction_band_bottom_percent": {"Sr 4d": 35, "In 5p": 24, "In 5s": 10, "Sn 5s": 9, "Sn 5p": 9, "H 1s": 2, "the rest": 12}, "shares_of_the_highest_filled_state_percent": {"Sn 5p": 66, "In 5p": 31, "Sr 4d": 2, "the rest": 1}, "shares_of_the_lowest_empty_state_percent": {"Sr 4d": 25, "In 5p": 23, "Sn 5s": 13, "In 5s": 13, "Sn 5p": 10, "the rest": 17}}, "ground_state": {"method": "r²SCAN+rVV10", "program": "our DFT code", "energy_above_hull_meV_per_atom": 0, "magnetic_order": "none"}, "notes_on_the_results": {"notes": ["The remaining notes are on the crystal's structure and ground state.", "At its size, the gap in r²SCAN+rVV10 is typically 20 to 40% too narrow, by our tests, and can be under half the real one."]}, "run_times": {"this_property": ["Our DFT code, r²SCAN+rVV10 single point with density of states, 2 runs (4 atoms, 294 k-points, 2,156-point k-mesh for the density of states): 38 s each on 4 vCPUs (Intel Xeon).", "Of these, the runs added for the analysis of the shells (methods run: r²SCAN+rVV10) used 2.5 vCPU-minutes.", "Of these, the runs added for the analysis of the band edges (methods run: r²SCAN+rVV10) used 2.5 vCPU-minutes.", "A calculation may also rest on runs that weren't added for it."]}}